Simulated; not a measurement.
{"formula": "Na[B(OH)3][B3O3F2(OH)2]", "space_group": "P-1", "property": "orbital make-up of the electronic states", "method": {"name": "r²SCAN, with Löwdin's projections of the states", "program": "our DFT code", "known_error": "In our tests on 61 crystals, our DFT code and VASP agreed within 0.05 eV on a centre and 1 point on a share nine times in ten, but another choice of orbitals often changes a share by 10 to 60% of itself, and typically moves a centre by 0.1 eV, or by 0.3 for an early metal's d and 0.7 for a metal's p."}, "notes": ["Our DFT code projects the states on free atoms' orbitals, made orthogonal by Löwdin's method, and our own script averages over energy, so counts and shares are approximate.", "A shell's centre is the mean energy of the middle 80% of its filled states, over all its element's atoms, and its marks are the means around their 10% and 90% points. Its count includes its share of the bonds, so a formally empty shell has one too.", "What a shell has below the lowest energy that is counted, as in the 2s bands of N, O and F, is left out, so its count can be short.", "Energies are from the valence-band top, and states are counted down to −12 eV. A shell may have gaps between its marks, so its centre is a mean and needn't be a level. Weight in a distant band can pull a mark far out, and the centre too.", "The shares of the highest filled and the lowest empty state are means over any states that are degenerate with them. Those within 0.3 eV can differ, since a flatter band nearby can outweigh that state.", "The remaining notes are on the crystal's structure and ground state.", "The gap in r²SCAN is typically 20 to 30% too narrow, by our tests."], "caution": "Some of these results are doubtful; see the notes after them.", "values": {"filled_shells": {"H 1s": {"electrons_per_atom": 0.4, "centre_eV": -5.96, "lower_mark_eV": -7.4, "upper_mark_eV": -2.9}, "B 2p": {"electrons_per_atom": 1.0, "centre_eV": -4.38, "lower_mark_eV": -6.9, "upper_mark_eV": -2.0}, "O 2p": {"electrons_per_atom": 4.9, "centre_eV": -2.68, "lower_mark_eV": -6.9, "upper_mark_eV": -0.3}, "F 2p": {"electrons_per_atom": 5.6, "centre_eV": -3.02, "lower_mark_eV": -5.8, "upper_mark_eV": -1.4}}, "shares_within_0.3_eV_of_the_valence_band_top_percent": {"O 2p": 96, "F 2p": 3, "the rest": 1}, "shares_within_0.3_eV_of_the_conduction_band_bottom_percent": {"H 1s": 20, "B 2p": 2, "O 2p": 2, "the rest": 76}, "shares_of_the_highest_filled_state_percent": {"O 2p": 96, "F 2p": 3, "the rest": 1}, "shares_of_the_lowest_empty_state_percent": {"H 1s": 20, "B 2p": 1, "O 2p": 1, "the rest": 78}}, "structure": {"cell": {"a": 6.695, "b": 8.006, "c": 8.204, "alpha": 114.42, "beta": 92.39, "gamma": 91.92}, "sites": [["Na", "2i", 0.238, 0.3736, 0.4227], ["H", "2i", 0.2347, 0.9846, 0.1888], ["H", "2i", 0.2301, 0.3764, 0.0976], ["H", "2i", 0.2363, 0.3726, 0.7681], ["H", "2i", 0.2655, 0.6841, 0.9243], ["H", "2i", 0.2703, 0.8477, 0.3804], ["B", "2i", 0.2424, 0.0317, 0.9729], ["B", "2i", 0.2438, 0.1174, 0.7232], ["B", "2i", 0.2553, 0.629, 0.1382], ["B", "2i", 0.271, 0.7915, 0.6684], ["O", "2i", 0.2147, 0.0846, 0.1499], ["O", "2i", 0.2278, 0.1639, 0.9059], ["O", "2i", 0.2396, 0.253, 0.6645], ["O", "2i", 0.2408, 0.4958, 0.2006], ["O", "2i", 0.2534, 0.5789, 0.9569], ["O", "2i", 0.2608, 0.9385, 0.6092], ["O", "2i", 0.2716, 0.8124, 0.2505], ["O", "2i", 0.2846, 0.8574, 0.8624], ["F", "2i", 0.1001, 0.6674, 0.5982], ["F", "2i", 0.4347, 0.6837, 0.5961]], "relaxed_in": "r²SCAN", "starting_structure": "a calculated one from the Open Quantum Materials Database"}, "ground_state": {"method": "r²SCAN", "program": "our DFT code", "energy_above_hull_meV_per_atom": 0, "magnetic_order": "none"}, "notes_on_the_results": {"notes": ["The rest of the states lies in shells that aren't named, such as most elements' outer s, or in no orbital, as between the atoms. At the conduction-band bottom it is so large that the named shells are a poor description. Most metals' empty p shells aren't projected on, so their neighbours' counts and shares take in part of that weight."]}, "run_times": {"this_property": ["Our DFT code, r²SCAN single point with density of states (40 atoms, 4×4×4 k-mesh, 576-point k-mesh for the density of states): 2.5 min on 16 vCPUs (Intel Xeon)."]}}